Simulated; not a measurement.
{"material": "amorphous Ta₀.₇Si₀.₃O₁.₇₁N₀.₄₃ on 4H-SiC", "family": "amorphous insulators on GaN and silicon carbide", "design": {"channel": "4H-SiC", "host": "Ta", "guest": "Si", "share": 0.3, "nitrogen": 0.2}, "what": "one periodic stack of amorphous Ta₀.₇Si₀.₃O₁.₇₁N₀.₄₃ and 4H-SiC(0001), with two interfaces", "formula": "Ta21C120H24N15O60Si129", "method": "Quenched from the melt with the learned potential PET-MAD, and partly relaxed in r²SCAN with the channel's inner planes held. The barriers use this stack's line-up, HSE06 edges for the channel, and dielectric-dependent PBE0 edges for the vibrating glass. The channel is two mirrored halves, whose backs are capped with hydrogen and face each other across a gap.", "check_against_measurements": {"summary": "Barriers for holes were compared with 18 photoemission values from three groups, mostly of simple oxides on GaN. A change of insulator within one group's values was 0.63 eV off, against 1.03 eV for predicting no change, but among the metal oxides alone it was hardly better than predicting no change. Barriers for electrons failed the same check (1.6 eV off, no better than no change), and oxynitrides, the interface's own dipole and the other properties are unchecked.", "properties": {"barrier for holes": {"bar": "missed, with an error in a change of 0.63 eV, where 0.5 was allowed and predicting no change gives 1.03", "least_change_taken_as_resolved": "0.65 eV"}}, "failed": {"barrier for electrons": "an error in a change of 1.63 eV, against a bar of 0.50 and 1.60 for predicting no change"}}, "known_limit": "Against 12 measured cases on GaN and SiC, ten of this method's conduction edges were within about 0.8 eV, as often high as low. MgO's was about 3 eV too low, and that of an oxide of Al and Ti 1.5 eV too high. So a change in the barrier for electrons between insulators was no better than predicting none.", "caveats": ["By our own rule, a cell is partly crystallised if its cations' strongest Bragg peak is over half a perfect crystal's. Glassy ones have 0.15 to 0.4 of it, and some lie between.", "The hybrid's gaps of these glasses can miss those of real films by about 2 eV either way. Silica's is 9.9 eV against a measured 8.9 (Afanas'ev and Stesmans, 2000), and MgO's barriers on GaN are 2.3 eV for holes and 0.1 for electrons, against a measured 1.2 and 2.8 (Supardan and colleagues, 2019)."], "quench_ps": 13.8, "partly_crystallised": false, "strongest_bragg_peak_of_the_cations": 0.289, "barriers_ev": {"electrons": 0.141, "holes": 1.603}, "r2scan_gap_at_one_k_point_ev": 1.783, "largest_force_left_ev_angstrom": 0.059, "structure_from_learned_potential": {"lattice_angstrom": [[9.228, 5.328, 0.0], [-9.228, 5.328, 0.0], [0.0, 0.0, 43.9]], "sites_fractional": [["Si", 0.0009, 0.4995, 0.6244], ["Si", 0.1687, 0.8419, 0.6271], ["Si", 0.0005, 0.9986, 0.6196], ["Si", 0.1687, 0.3379, 0.6244], ["Si", 0.3398, 0.6704, 0.6243], ["Si", 0.3391, 0.1683, 0.6256], ["Si", 0.5009, 0.5001, 0.6244], ["Si", 0.673, 0.8369, 0.6229], ["Si", 0.5037, 0.9964, 0.6252], ["Si", 0.6659, 0.3267, 0.6255], ["Si", 0.8343, 0.6626, 0.6228], ["Si", 0.8414, 0.1664, 0.6245], ["C", 0.1689, 0.671, 0.6127], ["C", 0.3368, 0.0005, 0.611], ["C", 0.1715, 0.1702, 0.6106], ["C", 0.3353, 0.5016, 0.61], ["C", 0.5039, 0.8333, 0.609], ["C", 0.5028, 0.3336, 0.6106], ["C", 0.6686, 0.6665, 0.6101], ["C", 0.8354, 0.0014, 0.6077], ["C", 0.6704, 0.1637, 0.611], ["C", 0.8332, 0.4949, 0.6098], ["C", 0.0019, 0.8305, 0.6092], ["C", 0.0029, 0.3357, 0.6096], ["Si", 0.167, 0.6681, 0.5679], ["Si", 0.3338, 0.9998, 0.5676], ["Si", 0.1683, 0.1683, 0.5671], ["Si", 0.3336, 0.5003, 0.567], ["Si", 0.5005, 0.8335, 0.5667], ["Si", 0.5004, 0.3331, 0.5673], ["Si", 0.6666, 0.6664, 0.5669], ["Si", 0.8329, 0.0004, 0.5658], ["Si", 0.6672, 0.1661, 0.5675], ["Si", 0.833, 0.4983, 0.5669], ["Si", 0.0007, 0.8322, 0.5665], ["Si", 0.0002, 0.3337, 0.5668], ["C", 0.1667, 0.5, 0.5527], ["C", 0.3333, 0.8333, 0.5527], ["C", 0.1667, 1.0, 0.5527], ["C", 0.3333, 0.3333, 0.5527], ["C", 0.5, 0.6667, 0.5527], ["C", 0.5, 0.1667, 0.5527], ["C", 0.6667, 0.5, 0.5527], ["C", 0.8333, 0.8333, 0.5527], ["C", 0.6667, 1.0, 0.5527], ["C", 0.8333, 0.3333, 0.5527], ["C", 0.0, 0.6667, 0.5527], ["C", 0.0, 0.1667, 0.5527], ["Si", 0.1667, 0.5, 0.5095], ["Si", 0.3333, 0.8333, 0.5095], ["Si", 0.1667, 1.0, 0.5095], ["Si", 0.3333, 0.3333, 0.5095], ["Si", 0.5, 0.6667, 0.5095], ["Si", 0.5, 0.1667, 0.5095], ["Si", 0.6667, 0.5, 0.5095], ["Si", 0.8333, 0.8333, 0.5095], ["Si", 0.6667, 1.0, 0.5095], ["Si", 0.8333, 0.3333, 0.5095], ["Si", 0.0, 0.6667, 0.5095], ["Si", 0.0, 0.1667, 0.5095], ["C", 0.1667, 0.6667, 0.4952], ["C", 0.3333, 0.0, 0.4952], ["C", 0.1667, 0.1667, 0.4952], ["C", 0.3333, 0.5, 0.4952], ["C", 0.5, 0.8333, 0.4952], ["C", 0.5, 0.3333, 0.4952], ["C", 0.6667, 0.6667, 0.4952], ["C", 0.8333, 0.0, 0.4952], ["C", 0.6667, 0.1667, 0.4952], ["C", 0.8333, 0.5, 0.4952], ["C", 0.0, 0.8333, 0.4952], ["C", 0.0, 0.3333, 0.4952], ["Si", 0.1667, 0.6667, 0.4522], ["Si", 0.3333, 0.0, 0.4522], ["Si", 0.1667, 0.1667, 0.4522], ["Si", 0.3333, 0.5, 0.4522], ["Si", 0.5, 0.8333, 0.4522], ["Si", 0.5, 0.3333, 0.4522], ["Si", 0.6667, 0.6667, 0.4522], ["Si", 0.8333, 0.0, 0.4522], ["Si", 0.6667, 0.1667, 0.4522], ["Si", 0.8333, 0.5, 0.4522], ["Si", 0.0, 0.8333, 0.4522], ["Si", 0.0, 0.3333, 0.4522], ["C", 1.0, 0.5, 0.438], ["C", 0.1667, 0.8333, 0.438], ["C", 0.0, 0.0, 0.438], ["C", 0.1667, 0.3333, 0.438], ["C", 0.3333, 0.6667, 0.438], ["C", 0.3333, 0.1667, 0.438], ["C", 0.5, 0.5, 0.438], ["C", 0.6667, 0.8333, 0.438], ["C", 0.5, 1.0, 0.438], ["C", 0.6667, 0.3333, 0.438], ["C", 0.8333, 0.6667, 0.438], ["C", 0.8333, 0.1667, 0.438], ["Si", 1.0, 0.5, 0.3948], ["Si", 0.1667, 0.8333, 0.3948], ["Si", 0.0, 0.0, 0.3948], ["Si", 0.1667, 0.3333, 0.3948], ["Si", 0.3333, 0.6667, 0.3948], ["Si", 0.3333, 0.1667, 0.3948], ["Si", 0.5, 0.5, 0.3948], ["Si", 0.6667, 0.8333, 0.3948], ["Si", 0.5, 1.0, 0.3948], ["Si", 0.6667, 0.3333, 0.3948], ["Si", 0.8333, 0.6667, 0.3948], ["Si", 0.8333, 0.1667, 0.3948], ["C", 0.1667, 0.6667, 0.3805], ["C", 0.3333, 0.0, 0.3805], ["C", 0.1667, 0.1667, 0.3805], ["C", 0.3333, 0.5, 0.3805], ["C", 0.5, 0.8333, 0.3805], ["C", 0.5, 0.3333, 0.3805], ["C", 0.6667, 0.6667, 0.3805], ["C", 0.8333, 0.0, 0.3805], ["C", 0.6667, 0.1667, 0.3805], ["C", 0.8333, 0.5, 0.3805], ["C", 0.0, 0.8333, 0.3805], ["C", 0.0, 0.3333, 0.3805], ["H", 0.1667, 0.6667, 0.3561], ["H", 0.3333, 0.0, 0.3561], ["H", 0.1667, 0.1667, 0.3561], ["H", 0.3333, 0.5, 0.3561], ["H", 0.5, 0.8333, 0.3561], ["H", 0.5, 0.3333, 0.3561], ["H", 0.6667, 0.6667, 0.3561], ["H", 0.8333, 0.0, 0.3561], ["H", 0.6667, 0.1667, 0.3561], ["H", 0.8333, 0.5, 0.3561], ["H", 0.0, 0.8333, 0.3561], ["H", 0.0, 0.3333, 0.3561], ["Si", 0.9983, 0.5091, 0.9989], ["Si", 0.163, 0.8386, 0.0018], ["Si", 0.9958, 0.0034, 0.999], ["Si", 0.1645, 0.3377, 0.0012], ["Si", 0.3299, 0.6706, 0.9997], ["Si", 0.3305, 0.1745, 0.9976], ["Si", 0.5042, 0.5042, 0.9998], ["Si", 0.666, 0.8378, 0.0014], ["Si", 0.4922, 0.9966, 0.9975], ["Si", 0.6634, 0.3355, 0.9995], ["Si", 0.8316, 0.6713, 0.9999], ["Si", 0.831, 0.1705, 0.9991], ["C", 0.1652, 0.6707, 0.0149], ["C", 0.3327, 0.0069, 0.0129], ["C", 0.1644, 0.169, 0.0137], ["C", 0.3346, 0.5051, 0.0134], ["C", 0.497, 0.8358, 0.014], ["C", 0.4975, 0.3346, 0.0143], ["C", 0.6663, 0.6708, 0.015], ["C", 0.8323, 0.006, 0.0146], ["C", 0.6613, 0.1657, 0.0123], ["C", 0.8297, 0.502, 0.0138], ["C", 0.9968, 0.8377, 0.0151], ["C", 0.9966, 0.3389, 0.0134], ["Si", 0.1662, 0.6669, 0.0575], ["Si", 0.3339, 0.0021, 0.0567], ["Si", 0.1665, 0.1665, 0.057], ["Si", 0.334, 0.5012, 0.057], ["Si", 0.4993, 0.834, 0.0572], ["Si", 0.4993, 0.3331, 0.0571], ["Si", 0.6667, 0.6671, 0.0575], ["Si", 0.8336, 0.0014, 0.0573], ["Si", 0.6652, 0.1659, 0.0565], ["Si", 0.8327, 0.5003, 0.057], ["Si", 0.9992, 0.8341, 0.0575], ["Si", 0.999, 0.3343, 0.0569], ["C", 0.1667, 0.5, 0.0716], ["C", 0.3333, 0.8333, 0.0716], ["C", 0.1667, 1.0, 0.0716], ["C", 0.3333, 0.3333, 0.0716], ["C", 0.5, 0.6667, 0.0716], ["C", 0.5, 0.1667, 0.0716], ["C", 0.6667, 0.5, 0.0716], ["C", 0.8333, 0.8333, 0.0716], ["C", 0.6667, 1.0, 0.0716], ["C", 0.8333, 0.3333, 0.0716], ["C", 0.0, 0.6667, 0.0716], ["C", 0.0, 0.1667, 0.0716], ["Si", 0.1667, 0.5, 0.1147], ["Si", 0.3333, 0.8333, 0.1147], ["Si", 0.1667, 1.0, 0.1147], ["Si", 0.3333, 0.3333, 0.1147], ["Si", 0.5, 0.6667, 0.1147], ["Si", 0.5, 0.1667, 0.1147], ["Si", 0.6667, 0.5, 0.1147], ["Si", 0.8333, 0.8333, 0.1147], ["Si", 0.6667, 1.0, 0.1147], ["Si", 0.8333, 0.3333, 0.1147], ["Si", 0.0, 0.6667, 0.1147], ["Si", 0.0, 0.1667, 0.1147], ["C", 0.1667, 0.6667, 0.1291], ["C", 0.3333, 0.0, 0.1291], ["C", 0.1667, 0.1667, 0.1291], ["C", 0.3333, 0.5, 0.1291], ["C", 0.5, 0.8333, 0.1291], ["C", 0.5, 0.3333, 0.1291], ["C", 0.6667, 0.6667, 0.1291], ["C", 0.8333, 0.0, 0.1291], ["C", 0.6667, 0.1667, 0.1291], ["C", 0.8333, 0.5, 0.1291], ["C", 0.0, 0.8333, 0.1291], ["C", 0.0, 0.3333, 0.1291], ["Si", 0.1667, 0.6667, 0.1721], ["Si", 0.3333, 0.0, 0.1721], ["Si", 0.1667, 0.1667, 0.1721], ["Si", 0.3333, 0.5, 0.1721], ["Si", 0.5, 0.8333, 0.1721], ["Si", 0.5, 0.3333, 0.1721], ["Si", 0.6667, 0.6667, 0.1721], ["Si", 0.8333, 0.0, 0.1721], ["Si", 0.6667, 0.1667, 0.1721], ["Si", 0.8333, 0.5, 0.1721], ["Si", 0.0, 0.8333, 0.1721], ["Si", 0.0, 0.3333, 0.1721], ["C", 1.0, 0.5, 0.1863], ["C", 0.1667, 0.8333, 0.1863], ["C", 0.0, 0.0, 0.1863], ["C", 0.1667, 0.3333, 0.1863], ["C", 0.3333, 0.6667, 0.1863], ["C", 0.3333, 0.1667, 0.1863], ["C", 0.5, 0.5, 0.1863], ["C", 0.6667, 0.8333, 0.1863], ["C", 0.5, 1.0, 0.1863], ["C", 0.6667, 0.3333, 0.1863], ["C", 0.8333, 0.6667, 0.1863], ["C", 0.8333, 0.1667, 0.1863], ["Si", 1.0, 0.5, 0.2294], ["Si", 0.1667, 0.8333, 0.2294], ["Si", 0.0, 0.0, 0.2294], ["Si", 0.1667, 0.3333, 0.2294], ["Si", 0.3333, 0.6667, 0.2294], ["Si", 0.3333, 0.1667, 0.2294], ["Si", 0.5, 0.5, 0.2294], ["Si", 0.6667, 0.8333, 0.2294], ["Si", 0.5, 1.0, 0.2294], ["Si", 0.6667, 0.3333, 0.2294], ["Si", 0.8333, 0.6667, 0.2294], ["Si", 0.8333, 0.1667, 0.2294], ["C", 0.1667, 0.6667, 0.2438], ["C", 0.3333, 0.0, 0.2438], ["C", 0.1667, 0.1667, 0.2438], ["C", 0.3333, 0.5, 0.2438], ["C", 0.5, 0.8333, 0.2438], ["C", 0.5, 0.3333, 0.2438], ["C", 0.6667, 0.6667, 0.2438], ["C", 0.8333, 0.0, 0.2438], ["C", 0.6667, 0.1667, 0.2438], ["C", 0.8333, 0.5, 0.2438], ["C", 0.0, 0.8333, 0.2438], ["C", 0.0, 0.3333, 0.2438], ["H", 0.1667, 0.6667, 0.2682], ["H", 0.3333, 0.0, 0.2682], ["H", 0.1667, 0.1667, 0.2682], ["H", 0.3333, 0.5, 0.2682], ["H", 0.5, 0.8333, 0.2682], ["H", 0.5, 0.3333, 0.2682], ["H", 0.6667, 0.6667, 0.2682], ["H", 0.8333, 0.0, 0.2682], ["H", 0.6667, 0.1667, 0.2682], ["H", 0.8333, 0.5, 0.2682], ["H", 0.0, 0.8333, 0.2682], ["H", 0.0, 0.3333, 0.2682], ["N", 0.1709, 0.3509, 0.7795], ["Ta", 0.1928, 0.2551, 0.7367], ["O", 0.0098, 0.8545, 0.7532], ["O", 0.325, 0.6831, 0.9623], ["Si", 0.0791, 0.9811, 0.7774], ["N", 0.2017, 0.4854, 0.7255], ["Si", 0.2239, 0.0191, 0.6866], ["Ta", 0.8576, 0.1838, 0.9187], ["O", 0.6532, 0.6848, 0.9132], ["O", 0.0084, 0.6137, 0.8428], ["N", 0.9918, 0.2013, 0.7166], ["Ta", 0.5061, 0.2472, 0.6972], ["N", 0.3343, 0.2022, 0.9568], ["N", 0.508, 0.6372, 0.8583], ["N", 0.8455, 0.0088, 0.9075], ["O", 0.8318, 0.6396, 0.6596], ["Ta", 0.8109, 0.8324, 0.9361], ["Si", 0.3779, 0.8199, 0.9386], ["Si", 0.5012, 0.5066, 0.6984], ["Ta", 0.6135, 0.5406, 0.7834], ["N", 0.6584, 0.3133, 0.6648], ["O", 0.1587, 0.839, 0.9649], ["O", 0.5279, 0.5006, 0.9633], ["N", 0.3679, 0.3446, 0.7144], ["Ta", 0.5064, 0.3407, 0.9366], ["O", 0.8691, 0.2264, 0.772], ["Ta", 0.2692, 0.5668, 0.7662], ["Ta", 0.202, 0.2608, 0.9289], ["O", 0.5322, 0.245, 0.9006], ["O", 0.1134, 0.0664, 0.7041], ["Si", 0.2085, 0.9528, 0.8363], ["O", 0.3251, 0.1277, 0.8365], ["O", 0.3354, 0.0394, 0.7148], ["Ta", 0.4607, 0.9902, 0.7517], ["Si", 0.8752, 0.7472, 0.7326], ["O", 0.9646, 0.8294, 0.9124], ["O", 0.9884, 0.985, 0.6559], ["O", 0.1642, 0.339, 0.9647], ["O", 0.1434, 0.1154, 0.8995], ["N", 0.8453, 0.6888, 0.961], ["O", 0.0505, 0.3035, 0.9118], ["O", 0.5067, 0.9746, 0.6621], ["O", 0.78, 0.4955, 0.7904], ["O", 0.1636, 0.3606, 0.6617], ["Ta", 0.4605, 0.6183, 0.8982], ["O", 0.6048, 0.8637, 0.8201], ["O", 0.0211, 0.1478, 0.843], ["O", 0.9824, 0.0025, 0.9621], ["O", 0.4106, 0.8403, 0.7207], ["N", 0.4689, 0.0695, 0.7956], ["Ta", 0.7718, 0.1648, 0.7345], ["O", 0.4912, 0.4977, 0.6612], ["O", 0.4685, 0.9676, 0.9596], ["N", 0.5949, 0.1783, 0.7297], ["O", 0.094, 0.5628, 0.7823], ["O", 0.3633, 0.6867, 0.6614], ["O", 0.2481, 0.5817, 0.8816], ["O", 0.3656, 0.7867, 0.7808], ["Ta", 0.4579, 0.914, 0.8219], ["O", 0.6853, 0.8538, 0.6602], ["Ta", 0.9389, 0.5001, 0.8092], ["O", 0.8745, 0.1653, 0.661], ["O", 0.9926, 0.4919, 0.6628], ["O", 0.9886, 0.5907, 0.9016], ["O", 0.9301, 0.332, 0.8247], ["O", 0.1646, 0.8716, 0.6649], ["Ta", 0.1592, 0.6846, 0.877], ["O", 0.2158, 0.1231, 0.7621], ["O", 0.8018, 0.8617, 0.8552], ["O", 0.4881, 0.341, 0.7951], ["O", 0.967, 0.0366, 0.7868], ["O", 0.2405, 0.8001, 0.9159], ["Ta", 0.9005, 0.019, 0.6891], ["O", 0.8263, 0.1764, 0.9613], ["N", 0.347, 0.161, 0.6645], ["O", 0.134, 0.9143, 0.8029], ["O", 0.0789, 0.9075, 0.8597], ["O", 0.7277, 0.6618, 0.7519], ["O", 0.6322, 0.995, 0.7591], ["O", 0.4497, 0.5694, 0.7732], ["Ta", 0.5145, 0.8245, 0.6878], ["O", 0.7146, 0.0009, 0.7061], ["N", 0.2764, 0.839, 0.8441], ["O", 0.5194, 0.661, 0.7072], ["Si", 0.6495, 0.76, 0.8391], ["O", 0.6899, 0.6703, 0.8143], ["O", 0.6506, 0.3316, 0.9619], ["Ta", 0.011, 0.7024, 0.938], ["Si", 0.608, 0.2023, 0.873], ["O", 0.7602, 0.2349, 0.8891], ["O", 0.9994, 0.5389, 0.9622], ["Ta", 0.9786, 0.0045, 0.8735], ["O", 0.4761, 0.7991, 0.9134], ["O", 0.61, 0.2913, 0.8418], ["O", 0.8721, 0.3637, 0.7116], ["O", 0.5458, 0.0428, 0.8569], ["O", 0.6764, 0.8412, 0.9646], ["O", 0.8434, 0.8408, 0.7082], ["N", 0.3775, 0.4065, 0.912], ["Si", 0.4766, 0.2128, 0.8168], ["Ta", 0.0575, 0.3867, 0.6942], ["N", 0.6334, 0.4635, 0.7075], ["Ta", 0.0011, 0.2211, 0.8025], ["Ta", 0.8114, 0.4963, 0.6883], ["O", 0.9272, 0.6431, 0.7177]]}, "structure_after_r2scan": {"lattice_angstrom": [[9.228, 5.328, 0.0], [-9.228, 5.328, 0.0], [0.0, 0.0, 43.9]], "sites_fractional": [["Si", 0.0021, 0.4973, 0.6249], ["Si", 0.1695, 0.8392, 0.6267], ["Si", 0.0003, 0.9964, 0.6203], ["Si", 0.1689, 0.3355, 0.6247], ["Si", 0.3405, 0.6687, 0.625], ["Si", 0.3386, 0.1662, 0.6254], ["Si", 0.5009, 0.4978, 0.6248], ["Si", 0.6737, 0.8348, 0.6236], ["Si", 0.5042, 0.9945, 0.6257], ["Si", 0.6667, 0.3255, 0.6252], ["Si", 0.8354, 0.6611, 0.6232], ["Si", 0.8423, 0.164, 0.6251], ["C", 0.1698, 0.6689, 0.613], ["C", 0.3376, 0.9989, 0.611], ["C", 0.1707, 0.1678, 0.6108], ["C", 0.3358, 0.5002, 0.6104], ["C", 0.5047, 0.8317, 0.6096], ["C", 0.5029, 0.3323, 0.6106], ["C", 0.669, 0.6647, 0.6107], ["C", 0.8357, 0.999, 0.6082], ["C", 0.671, 0.162, 0.6114], ["C", 0.8346, 0.4941, 0.61], ["C", 0.0022, 0.8291, 0.6094], ["C", 0.0031, 0.3337, 0.61], ["Si", 0.1672, 0.6676, 0.568], ["Si", 0.3341, 0.9995, 0.5676], ["Si", 0.168, 0.1678, 0.5671], ["Si", 0.3336, 0.5001, 0.5672], ["Si", 0.5008, 0.8332, 0.5669], ["Si", 0.5004, 0.3329, 0.5673], ["Si", 0.6667, 0.6662, 0.5671], ["Si", 0.8329, 1.0, 0.5661], ["Si", 0.6674, 0.1656, 0.5676], ["Si", 0.8333, 0.4982, 0.567], ["Si", 0.0006, 0.8319, 0.5666], ["Si", 0.0001, 0.3333, 0.567], ["C", 0.1667, 0.5, 0.5527], ["C", 0.3333, 0.8333, 0.5527], ["C", 0.1667, 1.0, 0.5527], ["C", 0.3333, 0.3333, 0.5527], ["C", 0.5, 0.6667, 0.5527], ["C", 0.5, 0.1667, 0.5527], ["C", 0.6667, 0.5, 0.5527], ["C", 0.8333, 0.8333, 0.5527], ["C", 0.6667, 1.0, 0.5527], ["C", 0.8333, 0.3333, 0.5527], ["C", 0.0, 0.6667, 0.5527], ["C", 0.0, 0.1667, 0.5527], ["Si", 0.1667, 0.5, 0.5095], ["Si", 0.3333, 0.8333, 0.5095], ["Si", 0.1667, 1.0, 0.5095], ["Si", 0.3333, 0.3333, 0.5095], ["Si", 0.5, 0.6667, 0.5095], ["Si", 0.5, 0.1667, 0.5095], ["Si", 0.6667, 0.5, 0.5095], ["Si", 0.8333, 0.8333, 0.5095], ["Si", 0.6667, 1.0, 0.5095], ["Si", 0.8333, 0.3333, 0.5095], ["Si", 0.0, 0.6667, 0.5095], ["Si", 0.0, 0.1667, 0.5095], ["C", 0.1667, 0.6667, 0.4952], ["C", 0.3333, 0.0, 0.4952], ["C", 0.1667, 0.1667, 0.4952], ["C", 0.3333, 0.5, 0.4952], ["C", 0.5, 0.8333, 0.4952], ["C", 0.5, 0.3333, 0.4952], ["C", 0.6667, 0.6667, 0.4952], ["C", 0.8333, 0.0, 0.4952], ["C", 0.6667, 0.1667, 0.4952], ["C", 0.8333, 0.5, 0.4952], ["C", 0.0, 0.8333, 0.4952], ["C", 0.0, 0.3333, 0.4952], ["Si", 0.1667, 0.6667, 0.4522], ["Si", 0.3333, 0.0, 0.4522], ["Si", 0.1667, 0.1667, 0.4522], ["Si", 0.3333, 0.5, 0.4522], ["Si", 0.5, 0.8333, 0.4522], ["Si", 0.5, 0.3333, 0.4522], ["Si", 0.6667, 0.6667, 0.4522], ["Si", 0.8333, 0.0, 0.4522], ["Si", 0.6667, 0.1667, 0.4522], ["Si", 0.8333, 0.5, 0.4522], ["Si", 0.0, 0.8333, 0.4522], ["Si", 0.0, 0.3333, 0.4522], ["C", 1.0, 0.5, 0.438], ["C", 0.1667, 0.8333, 0.438], ["C", 0.0, 0.0, 0.438], ["C", 0.1667, 0.3333, 0.438], ["C", 0.3333, 0.6667, 0.438], ["C", 0.3333, 0.1667, 0.438], ["C", 0.5, 0.5, 0.438], ["C", 0.6667, 0.8333, 0.438], ["C", 0.5, 1.0, 0.438], ["C", 0.6667, 0.3333, 0.438], ["C", 0.8333, 0.6667, 0.438], ["C", 0.8333, 0.1667, 0.438], ["Si", 1.0, 0.5, 0.3948], ["Si", 0.1667, 0.8333, 0.3948], ["Si", 0.0, 0.0, 0.3948], ["Si", 0.1667, 0.3333, 0.3948], ["Si", 0.3333, 0.6667, 0.3948], ["Si", 0.3333, 0.1667, 0.3948], ["Si", 0.5, 0.5, 0.3948], ["Si", 0.6667, 0.8333, 0.3948], ["Si", 0.5, 1.0, 0.3948], ["Si", 0.6667, 0.3333, 0.3948], ["Si", 0.8333, 0.6667, 0.3948], ["Si", 0.8333, 0.1667, 0.3948], ["C", 0.1667, 0.6667, 0.3805], ["C", 0.3333, 0.0, 0.3805], ["C", 0.1667, 0.1667, 0.3805], ["C", 0.3333, 0.5, 0.3805], ["C", 0.5, 0.8333, 0.3805], ["C", 0.5, 0.3333, 0.3805], ["C", 0.6667, 0.6667, 0.3805], ["C", 0.8333, 0.0, 0.3805], ["C", 0.6667, 0.1667, 0.3805], ["C", 0.8333, 0.5, 0.3805], ["C", 0.0, 0.8333, 0.3805], ["C", 0.0, 0.3333, 0.3805], ["H", 0.1667, 0.6667, 0.3561], ["H", 0.3333, 0.0, 0.3561], ["H", 0.1667, 0.1667, 0.3561], ["H", 0.3333, 0.5, 0.3561], ["H", 0.5, 0.8333, 0.3561], ["H", 0.5, 0.3333, 0.3561], ["H", 0.6667, 0.6667, 0.3561], ["H", 0.8333, 0.0, 0.3561], ["H", 0.6667, 0.1667, 0.3561], ["H", 0.8333, 0.5, 0.3561], ["H", 0.0, 0.8333, 0.3561], ["H", 0.0, 0.3333, 0.3561], ["Si", 0.9974, 0.5063, 0.9996], ["Si", 0.162, 0.8363, 0.0021], ["Si", 0.9931, 0.9995, 0.9993], ["Si", 0.164, 0.3354, 0.0003], ["Si", 0.3285, 0.668, 0.0004], ["Si", 0.3297, 0.1732, 0.9971], ["Si", 0.5037, 0.5021, 0.9994], ["Si", 0.6638, 0.8348, 0.0017], ["Si", 0.4908, 0.9947, 0.9979], ["Si", 0.6619, 0.3333, 0.9993], ["Si", 0.8306, 0.669, 0.0], ["Si", 0.8298, 0.1675, 0.9988], ["C", 0.164, 0.6687, 0.0152], ["C", 0.3314, 0.0053, 0.0128], ["C", 0.1627, 0.1668, 0.0132], ["C", 0.3335, 0.5024, 0.0131], ["C", 0.496, 0.8339, 0.0142], ["C", 0.4966, 0.3329, 0.0142], ["C", 0.6652, 0.6687, 0.0149], ["C", 0.8302, 0.0034, 0.0146], ["C", 0.6609, 0.1642, 0.012], ["C", 0.8285, 0.4997, 0.0138], ["C", 0.996, 0.8354, 0.0151], ["C", 0.9964, 0.3365, 0.013], ["Si", 0.1659, 0.6665, 0.0576], ["Si", 0.3336, 0.002, 0.0567], ["Si", 0.1663, 0.1661, 0.0567], ["Si", 0.3339, 0.5006, 0.0568], ["Si", 0.4992, 0.8336, 0.0573], ["Si", 0.4989, 0.3327, 0.057], ["Si", 0.6665, 0.6666, 0.0575], ["Si", 0.8331, 0.0009, 0.0573], ["Si", 0.6651, 0.1655, 0.0564], ["Si", 0.8323, 0.4999, 0.057], ["Si", 0.9989, 0.8337, 0.0575], ["Si", 0.999, 0.3338, 0.0568], ["C", 0.1667, 0.5, 0.0716], ["C", 0.3333, 0.8333, 0.0716], ["C", 0.1667, 1.0, 0.0716], ["C", 0.3333, 0.3333, 0.0716], ["C", 0.5, 0.6667, 0.0716], ["C", 0.5, 0.1667, 0.0716], ["C", 0.6667, 0.5, 0.0716], ["C", 0.8333, 0.8333, 0.0716], ["C", 0.6667, 1.0, 0.0716], ["C", 0.8333, 0.3333, 0.0716], ["C", 0.0, 0.6667, 0.0716], ["C", 0.0, 0.1667, 0.0716], ["Si", 0.1667, 0.5, 0.1147], ["Si", 0.3333, 0.8333, 0.1147], ["Si", 0.1667, 1.0, 0.1147], ["Si", 0.3333, 0.3333, 0.1147], ["Si", 0.5, 0.6667, 0.1147], ["Si", 0.5, 0.1667, 0.1147], ["Si", 0.6667, 0.5, 0.1147], ["Si", 0.8333, 0.8333, 0.1147], ["Si", 0.6667, 1.0, 0.1147], ["Si", 0.8333, 0.3333, 0.1147], ["Si", 0.0, 0.6667, 0.1147], ["Si", 0.0, 0.1667, 0.1147], ["C", 0.1667, 0.6667, 0.1291], ["C", 0.3333, 0.0, 0.1291], ["C", 0.1667, 0.1667, 0.1291], ["C", 0.3333, 0.5, 0.1291], ["C", 0.5, 0.8333, 0.1291], ["C", 0.5, 0.3333, 0.1291], ["C", 0.6667, 0.6667, 0.1291], ["C", 0.8333, 0.0, 0.1291], ["C", 0.6667, 0.1667, 0.1291], ["C", 0.8333, 0.5, 0.1291], ["C", 0.0, 0.8333, 0.1291], ["C", 0.0, 0.3333, 0.1291], ["Si", 0.1667, 0.6667, 0.1721], ["Si", 0.3333, 0.0, 0.1721], ["Si", 0.1667, 0.1667, 0.1721], ["Si", 0.3333, 0.5, 0.1721], ["Si", 0.5, 0.8333, 0.1721], ["Si", 0.5, 0.3333, 0.1721], ["Si", 0.6667, 0.6667, 0.1721], ["Si", 0.8333, 0.0, 0.1721], ["Si", 0.6667, 0.1667, 0.1721], ["Si", 0.8333, 0.5, 0.1721], ["Si", 0.0, 0.8333, 0.1721], ["Si", 0.0, 0.3333, 0.1721], ["C", 1.0, 0.5, 0.1863], ["C", 0.1667, 0.8333, 0.1863], ["C", 0.0, 0.0, 0.1863], ["C", 0.1667, 0.3333, 0.1863], ["C", 0.3333, 0.6667, 0.1863], ["C", 0.3333, 0.1667, 0.1863], ["C", 0.5, 0.5, 0.1863], ["C", 0.6667, 0.8333, 0.1863], ["C", 0.5, 1.0, 0.1863], ["C", 0.6667, 0.3333, 0.1863], ["C", 0.8333, 0.6667, 0.1863], ["C", 0.8333, 0.1667, 0.1863], ["Si", 1.0, 0.5, 0.2294], ["Si", 0.1667, 0.8333, 0.2294], ["Si", 0.0, 0.0, 0.2294], ["Si", 0.1667, 0.3333, 0.2294], ["Si", 0.3333, 0.6667, 0.2294], ["Si", 0.3333, 0.1667, 0.2294], ["Si", 0.5, 0.5, 0.2294], ["Si", 0.6667, 0.8333, 0.2294], ["Si", 0.5, 1.0, 0.2294], ["Si", 0.6667, 0.3333, 0.2294], ["Si", 0.8333, 0.6667, 0.2294], ["Si", 0.8333, 0.1667, 0.2294], ["C", 0.1667, 0.6667, 0.2438], ["C", 0.3333, 0.0, 0.2438], ["C", 0.1667, 0.1667, 0.2438], ["C", 0.3333, 0.5, 0.2438], ["C", 0.5, 0.8333, 0.2438], ["C", 0.5, 0.3333, 0.2438], ["C", 0.6667, 0.6667, 0.2438], ["C", 0.8333, 0.0, 0.2438], ["C", 0.6667, 0.1667, 0.2438], ["C", 0.8333, 0.5, 0.2438], ["C", 0.0, 0.8333, 0.2438], ["C", 0.0, 0.3333, 0.2438], ["H", 0.1667, 0.6667, 0.2682], ["H", 0.3333, 0.0, 0.2682], ["H", 0.1667, 0.1667, 0.2682], ["H", 0.3333, 0.5, 0.2682], ["H", 0.5, 0.8333, 0.2682], ["H", 0.5, 0.3333, 0.2682], ["H", 0.6667, 0.6667, 0.2682], ["H", 0.8333, 0.0, 0.2682], ["H", 0.6667, 0.1667, 0.2682], ["H", 0.8333, 0.5, 0.2682], ["H", 0.0, 0.8333, 0.2682], ["H", 0.0, 0.3333, 0.2682], ["N", 0.1731, 0.3185, 0.7807], ["Ta", 0.1928, 0.2295, 0.737], ["O", 0.0312, 0.8369, 0.7531], ["O", 0.3204, 0.6788, 0.9631], ["Si", 0.0902, 0.9647, 0.7774], ["N", 0.2003, 0.4733, 0.727], ["Si", 0.227, 0.0131, 0.686], ["Ta", 0.8588, 0.1699, 0.9183], ["O", 0.6495, 0.684, 0.9107], ["O", 0.0063, 0.5739, 0.8434], ["N", 0.9902, 0.189, 0.7174], ["Ta", 0.5086, 0.2457, 0.6963], ["N", 0.3369, 0.204, 0.9559], ["N", 0.5074, 0.7029, 0.8559], ["N", 0.8502, 0.996, 0.9063], ["O", 0.8353, 0.6381, 0.6603], ["Ta", 0.8051, 0.8264, 0.9367], ["Si", 0.3699, 0.816, 0.94], ["Si", 0.5, 0.5008, 0.6991], ["Ta", 0.6174, 0.5123, 0.7853], ["N", 0.659, 0.3112, 0.6647], ["O", 0.1578, 0.8343, 0.965], ["O", 0.5295, 0.497, 0.963], ["N", 0.3648, 0.3355, 0.7145], ["Ta", 0.5086, 0.3376, 0.9354], ["O", 0.877, 0.2206, 0.7729], ["Ta", 0.2717, 0.5322, 0.7692], ["Ta", 0.2087, 0.2688, 0.9266], ["O", 0.5296, 0.2296, 0.8999], ["O", 0.1159, 0.054, 0.7054], ["Si", 0.22, 0.9293, 0.8373], ["O", 0.3348, 0.1037, 0.838], ["O", 0.344, 0.0363, 0.7133], ["Ta", 0.468, 0.0056, 0.7504], ["Si", 0.8825, 0.7393, 0.7354], ["O", 0.9628, 0.8266, 0.9121], ["O", 0.9891, 0.9812, 0.6569], ["O", 0.1652, 0.3347, 0.9636], ["O", 0.1514, 0.1149, 0.8989], ["N", 0.8437, 0.6839, 0.9606], ["O", 0.0494, 0.2971, 0.9104], ["O", 0.5068, 0.9718, 0.6629], ["O", 0.7832, 0.4689, 0.7921], ["O", 0.166, 0.3548, 0.6622], ["Ta", 0.4612, 0.6335, 0.896], ["O", 0.6612, 0.8868, 0.816], ["O", 0.0327, 0.1047, 0.8412], ["O", 0.973, 0.99, 0.9624], ["O", 0.4154, 0.84, 0.7231], ["N", 0.4635, 0.0303, 0.7966], ["Ta", 0.7807, 0.1628, 0.7358], ["O", 0.491, 0.4911, 0.6618], ["O", 0.4639, 0.9646, 0.9602], ["N", 0.6025, 0.1861, 0.7307], ["O", 0.0947, 0.5301, 0.7846], ["O", 0.3638, 0.6847, 0.6623], ["O", 0.2469, 0.5739, 0.885], ["O", 0.3769, 0.7251, 0.7901], ["Ta", 0.4717, 0.8738, 0.8231], ["O", 0.6875, 0.8507, 0.6613], ["Ta", 0.9356, 0.4573, 0.8103], ["O", 0.8748, 0.1591, 0.6617], ["O", 0.9924, 0.4864, 0.6633], ["O", 0.9807, 0.589, 0.9014], ["O", 0.9317, 0.2917, 0.8276], ["O", 0.1665, 0.8664, 0.6647], ["Ta", 0.1549, 0.6746, 0.8767], ["O", 0.2318, 0.1039, 0.7624], ["O", 0.8185, 0.829, 0.8549], ["O", 0.4947, 0.3079, 0.7946], ["O", 0.9704, 0.0167, 0.7815], ["O", 0.2345, 0.79, 0.9165], ["Ta", 0.8947, 0.0065, 0.69], ["O", 0.8265, 0.1681, 0.9608], ["N", 0.3455, 0.1579, 0.6645], ["O", 0.1264, 0.8997, 0.8064], ["O", 0.1039, 0.8784, 0.865], ["O", 0.7459, 0.6562, 0.7577], ["O", 0.6335, 0.9973, 0.7586], ["O", 0.4526, 0.5261, 0.7713], ["Ta", 0.5138, 0.822, 0.6892], ["O", 0.7136, 0.9953, 0.7068], ["N", 0.2808, 0.8102, 0.8437], ["O", 0.52, 0.6569, 0.7076], ["Si", 0.6664, 0.7642, 0.8376], ["O", 0.6541, 0.6219, 0.8194], ["O", 0.6488, 0.3282, 0.9616], ["Ta", 0.01, 0.6933, 0.9385], ["Si", 0.603, 0.1764, 0.8734], ["O", 0.7567, 0.2163, 0.8898], ["O", 0.9986, 0.535, 0.9625], ["Ta", 0.989, 0.9696, 0.8765], ["O", 0.4751, 0.799, 0.9156], ["O", 0.6173, 0.2644, 0.8413], ["O", 0.8748, 0.357, 0.7117], ["O", 0.5429, 0.0152, 0.8583], ["O", 0.6711, 0.8335, 0.9646], ["O", 0.8475, 0.8373, 0.7125], ["N", 0.3854, 0.4138, 0.9102], ["Si", 0.4817, 0.1805, 0.8168], ["Ta", 0.0605, 0.3776, 0.6952], ["N", 0.6337, 0.46, 0.708], ["Ta", 0.0032, 0.1867, 0.8044], ["Ta", 0.815, 0.493, 0.6881], ["O", 0.9236, 0.6309, 0.7183]]}, "definitions": "The barrier for holes is the channel's valence edge less the insulator's, and that for electrons is the insulator's conduction edge less the channel's. By our own rule, the glass's valence edge passes over one filled level for every 20 anions, which in oxides usually puts it 0.2 to 0.7 eV under the highest, and with nitrogen can put it further. Its conduction edge passes over up to as many empty levels that are spread over fewer than ten atoms.", "run_times": ["r²SCAN and HSE06 on the channel's crystal (8 atoms): 8 s on 16 vCPUs (Intel Xeon).", "melt, quench and vibrations of the glass with PET-MAD, 6 runs (104 atoms): 2,052 to 2,814 s each on 4 vCPUs (AMD EPYC).", "r²SCAN relaxation of the glass in the DFT code, 6 runs (104 atoms): 312 to 762 s each on 16 vCPUs (Intel Xeon).", "levels of the glass in the DFT code, once with HSE06 and twice with dielectric-dependent PBE0, 6 runs (104 atoms): 174 to 1,198 s each on 16 vCPUs (AMD EPYC, Intel Xeon).", "melt and quench of the insulator on the channel with PET-MAD, 10 runs (273 atoms): 737 to 3,133 s each on 16 vCPUs (AMD EPYC, Intel Xeon).", "r²SCAN relaxation of the stack in the DFT code, 10 runs (369 atoms): 167 to 811 s each on 16 vCPUs (Intel Xeon)."]}